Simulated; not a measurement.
{"material": "IrSi on AlP(001)", "family": "semiconductors under one contact", "design": {"semiconductor": "AlP", "face": "(001)", "contact": "IrSi"}, "name": "IrSi on AlP(001)", "semiconductor": "AlP", "semiconductor_face": "(001)", "contact": "IrSi", "contact_structure": "MnP type", "contact_space_group": "Pnma", "spin": "none, so any magnetic order is left out", "terminating_element": null, "segregated_element": null, "method": "Periodic cells of alternating semiconductor and contact, each with two interfaces and its own orientation of the contact, which takes the strain. The learned potential PET-MAD chose each cell's endings and arrangement. Our DFT code then relaxed all but the semiconductor's middle in r²SCAN (PAW, 480 eV). A barrier joins r²SCAN's Fermi level to the bulk's HSE06 band edges through the electrostatic potential in that middle, with spin–orbit coupling in the valence edge. It and the interface energy are means of the cell's two interfaces. The interface energy is against the bulk semiconductor and the strained contact, whose strain energy is the learned potential's, at the chemical potentials given, which are in the middle of any range that is left free, and against the pure element for any added atoms. That with no reservoir has each cell at the potentials that favour it least, of those that the two crystals allow. A relaxation has settled once its forces are under 0.12 eV/Å and the next step promises under 0.03 eV, or once they are under 0.35 eV/Å and two steps have gained under 0.03 eV.", "check_against_measurements": {"summary": "The calculated electron barriers were compared with 84 published values, for cleanly laid metals and a few silicides on 16 semiconductors, and their difference between two semiconductors under one contact was 0.42 eV off (root mean square), or 0.38 eV without two partly finished cases. Diamond, SiC, GaN and ZnO were then set aside, as their barriers had been 0.6 to 1.2 eV off in separate checks of changing the contact, and on the other eleven it was 0.30 eV off, against 0.58 eV for predicting none, with barriers that were 0.16 eV too low on average, and nearly 0.4 eV on ZnS, ZnTe and CdTe. The difference between two contacts on one III–V crystal was worse than predicting none, and so was that between two nitrides or other such compounds on Si or Ge. On Ge, counting a later comparison, six of the seven contacts that were calculated under 0.35 eV measure 0.49 to 0.60. The ordered alloys, InAs, GaSb, AlSb, AlP, BP, BAs, BeTe, CdSe, the polar faces of CdS, compound contacts on any of these but Si and Ge, hole barriers, interface energies and the effect of changing the face are unchecked.", "properties": {"electron barrier": {"bar": "missed, with an error in a change of 0.42 eV, against a bar of 0.40 and 1.50 for predicting no change, once two partly finished cases are counted", "least_change_taken_as_resolved": "0.45 eV"}}, "failed": {"a barrier's change between two contacts on one III–V crystal": "an error in a change of 0.22 eV, against a bar of 0.40 and 0.17 for predicting no change", "a barrier's change between two nitrides or other such compounds on Si or Ge": "an error in a change of 0.36 eV, against a bar of 0.40 and 0.26 for predicting no change"}}, "notes": ["every interface is clean and at 0 K; the search lets the outer 3 to 4 Å of each crystal mix, which for a reactive metal can take up most or all of the contact, as that may be only 11 Å thick", "the search is short and can miss the lowest arrangement, and the barriers have no image lowering or band bending", "the k-mesh is shifted to leave out the zone's centre, so states at a band's very edge aren't sampled; a negative barrier means that the Fermi level lies in the band, and its size is rough", "VASP supplied the band edges' small steps from the k-mesh to the true extrema, and the spin–orbit shift"], "caution": "Some of these results are doubtful; see the notes after them.", "electron_barrier_eV": 0.79, "hole_barrier_eV": 1.46, "hse06_band_gap_eV": 2.26, "interface_energy_J_per_m2": 1.49, "interface_energy_with_no_reservoir_J_per_m2": 2.1, "values_are": "means over the cells", "cells_without_a_result": 0, "barrier_standard_error_eV": 0.1, "barrier_standard_error_is": "from these cells' scatter", "chemical_potentials_against_the_elements_eV": {"Al": -0.75, "P": -0.75, "Ir": -0.73, "Si": -0.73}, "cells": [{"contact_face": "(001)", "contact_strains_percent": [0.9, -1.3], "area_angstrom2": 89.8, "formula": "Al56Ir40P48Si35", "electron_barrier_eV": 0.65, "hole_barrier_eV": 1.61, "interface_energy_J_per_m2": 1.54, "rough_electron_barriers_at_the_semiconductors_upper_and_lower_faces_from_the_field_in_its_middle_eV": [0.5, 0.79], "k_mesh": [6, 2, 1], "largest_force_eV_per_angstrom": 0.091, "relaxation_settled": true, "thickest_mixed_layer_angstrom": 0.0, "contact_atoms": 75, "contact_atoms_over_3.6_angstrom_from_the_semiconductors": 41, "structure_from_the_learned_potential": {"lattice_angstrom": [[3.869, 3.869, 0.0], [-11.608, 11.608, 0.0], [-2.108, -1.687, 35.202]], "species": ["Si", "Si", "Si", "Si", "Si", "Si", "Si", "Si", "Si", "Si", "Ir", "Ir", "Ir", "Ir", "Ir", "Ir", "Ir", "Ir", "Ir", "Ir", "Si", "Si", "Al", "Al", "Al", "Al", "Al", "Al", "P", "P", "P", "P", "P", "P", "Al", "Al", "Al", "Al", "Al", "Al", "P", "P", "P", "P", "P", "P", "Al", "Al", "Al", "Al", "Al", "Al", "P", "P", "P", "P", "P", "P", "Al", "Al", "Al", "Al", "Al", "Al", "P", "P", "P", "P", "P", "P", "Al", "Al", "Al", "Al", "Al", "Al", "P", "P", "P", "P", "P", "P", "Al", "Al", "Al", "Al", "Al", "Al", "P", "P", "P", "P", "P", "P", "Al", "Al", "Al", "Al", "Al", "Al", "P", "P", "P", "P", "P", "P", "Al", "Al", "Al", "Al", "Al", "Al", "P", "P", "P", "P", "P", "P", "Al", "Al", "Al", "Al", "Al", "Al", "Al", "Al", "Si", "Si", "Ir", "Ir", "Ir", "Ir", "Ir", "Ir", "Ir", "Ir", "Si", "Ir", "Ir", "Si", "Si", "Si", "Si", "Si", "Si", "Si", "Si", "Si", "Si", "Ir", "Ir", "Ir", "Ir", "Ir", "Ir", "Ir", "Ir", "Ir", "Ir", "Si", "Si", "Si", "Si", "Si", "Si", "Si", "Si", "Si", "Si", "Ir", "Ir", "Ir", "Ir", "Ir", "Ir", "Ir", "Ir", "Ir", "Ir"], "cartesian_positions_angstrom": [[-5.913, 13.316, -15.468], [-1.212, 8.428, -15.466], [3.219, 3.999, -15.326], [0.998, 6.196, -15.333], [-3.577, 10.698, -15.133], [0.539, 3.616, -14.639], [-1.576, 5.74, -14.684], [-3.776, 8.095, -14.532], [-8.517, 12.95, -14.315], [-6.286, 10.018, -14.103], [-3.778, 5.718, -13.792], [0.56, 1.308, -13.65], [-8.685, 10.664, -13.576], [-1.656, 3.567, -13.59], [-5.883, 7.789, -13.42], [-6.276, 12.218, -13.36], [-1.808, 7.626, -13.256], [2.354, 3.331, -13.182], [0.244, 5.591, -13.118], [-4.146, 9.991, -12.928], [-7.008, 14.44, -12.525], [-7.902, 8.595, -12.386], [-1.304, 1.548, -11.999], [-5.689, 5.808, -11.887], [-3.508, 4.0, -11.852], [-3.819, 7.64, -11.754], [0.231, 3.599, -11.724], [-7.711, 11.534, -11.447], [0.025, 5.838, -10.417], [-7.68, 13.63, -10.375], [-3.867, 9.601, -10.339], [-7.684, 9.528, -10.251], [-3.886, 5.759, -10.172], [-0.053, 1.97, -10.064], [-1.865, 5.828, -8.934], [-5.774, 13.509, -8.923], [-9.612, 13.6, -8.92], [-5.746, 9.607, -8.909], [-1.99, 9.652, -8.85], [1.846, 5.864, -8.844], [-9.63, 11.618, -7.582], [-5.811, 11.572, -7.554], [-1.941, 7.72, -7.518], [1.924, 3.895, -7.516], [-1.964, 3.928, -7.512], [-5.799, 7.716, -7.501], [-3.88, 11.609, -6.155], [-7.73, 11.603, -6.156], [-3.881, 3.884, -6.14], [-3.87, 7.725, -6.14], [0.021, 0.01, -6.173], [-0.014, 3.865, -6.149], [-7.738, 9.673, -4.788], [-7.738, 13.542, -4.788], [-3.869, 5.804, -4.788], [-3.869, 9.673, -4.788], [0.0, 1.935, -4.788], [0.0, 5.804, -4.788], [-1.935, 9.673, -3.42], [-5.804, 9.673, -3.42], [1.935, 5.804, -3.42], [-1.935, 5.804, -3.42], [-5.804, 13.542, -3.42], [-9.673, 13.542, -3.42], [-5.804, 7.738, -2.052], [-5.804, 11.608, -2.052], [-1.935, 3.869, -2.052], [-1.935, 7.738, -2.052], [-9.673, 11.608, -2.052], [1.935, 3.869, -2.052], [-3.869, 3.869, -0.684], [-3.869, 7.738, -0.684], [0.0, 0.0, -0.684], [0.0, 3.869, -0.684], [-7.738, 7.738, -0.684], [-7.738, 11.608, -0.684], [-3.869, 5.804, 0.684], [-3.869, 9.673, 0.684], [0.0, 1.935, 0.684], [0.0, 5.804, 0.684], [-7.738, 9.673, 0.684], [-7.738, 13.542, 0.684], [1.935, 5.804, 2.052], [-1.935, 5.804, 2.052], [-5.804, 13.542, 2.052], [1.935, 1.935, 2.052], [-5.804, 5.804, 2.052], [-5.804, 9.673, 2.052], [-1.935, 3.869, 3.42], [-1.935, 7.738, 3.42], [-9.673, 11.608, 3.42], [1.935, 3.869, 3.42], [-5.804, 7.738, 3.42], [-5.804, 11.608, 3.42], [0.0, 0.0, 4.788], [0.0, 3.869, 4.788], [-7.738, 7.738, 4.788], [-7.738, 11.608, 4.788], [-3.869, 3.869, 4.788], [-3.869, 7.738, 4.788], [0.039, 1.917, 6.172], [0.022, 5.792, 6.162], [-7.72, 9.669, 6.182], [-7.704, 13.544, 6.155], [-3.926, 5.812, 6.161], [-3.924, 9.698, 6.191], [-1.957, 5.816, 7.463], [-5.784, 13.503, 7.506], [-5.866, 5.877, 7.549], [-9.614, 13.508, 7.499], [1.972, 5.796, 7.515], [-5.834, 9.592, 7.607], [-2.084, 7.771, 8.799], [-1.907, 3.873, 8.804], [-9.563, 11.578, 8.893], [-5.761, 11.579, 8.996], [1.888, 3.843, 8.987], [-5.817, 7.703, 9.127], [-3.968, 3.982, 9.985], [-0.154, 4.177, 10.47], [1.64, 1.764, 10.489], [-7.748, 11.475, 10.548], [-3.835, 11.349, 10.736], [-5.895, 13.348, 10.755], [-5.686, 9.439, 10.87], [-3.135, 7.218, 10.888], [3.082, 3.931, 11.005], [-2.397, 2.762, 11.716], [-0.748, 6.314, 11.942], [-7.946, 13.534, 12.008], [-0.271, 2.086, 11.988], [-7.786, 9.555, 12.152], [-3.229, 4.973, 12.218], [-5.443, 7.196, 12.278], [-3.726, 9.386, 12.41], [-9.881, 11.592, 12.374], [-1.622, 8.431, 12.653], [-5.823, 11.47, 12.784], [1.335, 4.324, 12.723], [-1.052, 4.318, 13.369], [-5.873, 9.174, 13.643], [1.411, 1.966, 13.659], [-8.0, 11.431, 13.762], [-3.578, 6.832, 13.67], [-8.445, 8.845, 14.439], [-1.302, 1.659, 14.365], [-10.641, 10.974, 14.48], [-6.225, 6.591, 14.449], [-3.674, 4.295, 14.555], [2.577, 3.204, 15.284], [0.051, 5.714, 15.092], [-2.232, 8.107, 15.094], [-4.652, 10.393, 15.364], [-6.852, 12.606, 15.478], [0.574, 1.358, 15.873], [-1.698, 3.607, 15.634], [-4.26, 6.243, 15.898], [-6.56, 8.443, 15.919], [-8.78, 10.66, 16.041], [0.582, 3.805, 16.567], [-1.798, 6.109, 16.539], [-4.112, 8.528, 16.756], [-6.46, 10.721, 16.951], [-8.7, 13.082, 16.892], [3.12, 4.109, 17.53], [0.822, 6.377, 17.304], [-1.488, 8.724, 17.533], [-3.831, 11.046, 17.626], [-6.122, 13.364, 17.834], [-0.735, 2.657, 18.37], [-2.912, 4.825, 18.272], [-5.299, 7.243, 18.496], [-7.591, 9.518, 18.735], [-10.042, 12.014, 18.58], [1.181, 4.594, 18.833], [-0.985, 6.753, 18.779], [-3.344, 9.148, 18.945], [-5.617, 11.393, 19.15], [-8.081, 13.969, 19.055]]}, "structure_relaxed_in_r2scan": {"lattice_angstrom": [[3.869, 3.869, 0.0], [-11.608, 11.608, 0.0], [-2.123, -1.697, 35.204]], "species": ["Si", "Si", "Si", "Si", "Si", "Si", "Si", "Si", "Si", "Si", "Ir", "Ir", "Ir", "Ir", "Ir", "Ir", "Ir", "Ir", "Ir", "Ir", "Si", "Si", "Al", "Al", "Al", "Al", "Al", "Al", "P", "P", "P", "P", "P", "P", "Al", "Al", "Al", "Al", "Al", "Al", "P", "P", "P", "P", "P", "P", "Al", "Al", "Al", "Al", "Al", "Al", "P", "P", "P", "P", "P", "P", "Al", "Al", "Al", "Al", "Al", "Al", "P", "P", "P", "P", "P", "P", "Al", "Al", "Al", "Al", "Al", "Al", "P", "P", "P", "P", "P", "P", "Al", "Al", "Al", "Al", "Al", "Al", "P", "P", "P", "P", "P", "P", "Al", "Al", "Al", "Al", "Al", "Al", "P", "P", "P", "P", "P", "P", "Al", "Al", "Al", "Al", "Al", "Al", "P", "P", "P", "P", "P", "P", "Al", "Al", "Al", "Al", "Al", "Al", "Al", "Al", "Si", "Si", "Ir", "Ir", "Ir", "Ir", "Ir", "Ir", "Ir", "Ir", "Si", "Ir", "Ir", "Si", "Si", "Si", "Si", "Si", "Si", "Si", "Si", "Si", "Si", "Ir", "Ir", "Ir", "Ir", "Ir", "Ir", "Ir", "Ir", "Ir", "Ir", "Si", "Si", "Si", "Si", "Si", "Si", "Si", "Si", "Si", "Si", "Ir", "Ir", "Ir", "Ir", "Ir", "Ir", "Ir", "Ir", "Ir", "Ir"], "cartesian_positions_angstrom": [[-5.888, 13.116, -15.322], [-1.23, 8.437, -15.524], [3.278, 3.958, -15.378], [1.029, 6.171, -15.285], [-3.561, 10.733, -15.094], [0.546, 3.66, -14.643], [-1.535, 5.787, -14.65], [-3.774, 8.157, -14.547], [-8.496, 12.917, -14.29], [-6.232, 10.165, -14.132], [-3.771, 5.753, -13.886], [0.573, 1.293, -13.724], [-8.674, 10.678, -13.482], [-1.634, 3.58, -13.601], [-5.879, 7.867, -13.447], [-6.246, 12.259, -13.108], [-1.856, 7.686, -13.254], [2.332, 3.29, -13.188], [0.253, 5.612, -13.059], [-4.109, 10.006, -12.9], [-7.021, 14.536, -12.533], [-7.818, 8.64, -12.338], [-1.265, 1.543, -12.069], [-5.65, 5.883, -11.955], [-3.523, 4.039, -11.905], [-3.822, 7.69, -11.736], [0.176, 3.652, -11.678], [-7.817, 11.476, -11.354], [0.025, 5.882, -10.42], [-7.675, 13.624, -10.379], [-3.858, 9.632, -10.326], [-7.666, 9.474, -10.179], [-3.883, 5.768, -10.217], [-0.061, 1.954, -10.092], [-1.87, 5.832, -8.961], [-5.788, 13.492, -8.915], [-9.629, 13.587, -8.939], [-5.712, 9.603, -8.885], [-1.977, 9.639, -8.872], [1.843, 5.877, -8.86], [-9.639, 11.61, -7.58], [-5.812, 11.569, -7.533], [-1.934, 7.713, -7.521], [1.922, 3.892, -7.536], [-1.96, 3.935, -7.517], [-5.786, 7.699, -7.496], [-3.871, 11.607, -6.16], [-7.738, 11.601, -6.161], [-3.878, 3.884, -6.15], [-3.861, 7.722, -6.147], [0.013, 0.009, -6.187], [-0.011, 3.866, -6.163], [-7.738, 9.673, -4.788], [-7.738, 13.542, -4.788], [-3.869, 5.804, -4.788], [-3.869, 9.673, -4.788], [0.0, 1.935, -4.788], [0.0, 5.804, -4.788], [-1.935, 9.673, -3.42], [-5.804, 9.673, -3.42], [1.935, 5.804, -3.42], [-1.935, 5.804, -3.42], [-5.804, 13.542, -3.42], [-9.673, 13.542, -3.42], [-5.804, 7.738, -2.052], [-5.804, 11.608, -2.052], [-1.935, 3.869, -2.052], [-1.935, 7.738, -2.052], [-9.673, 11.608, -2.052], [1.935, 3.869, -2.052], [-3.869, 3.869, -0.684], [-3.869, 7.738, -0.684], [0.0, 0.0, -0.684], [0.0, 3.869, -0.684], [-7.738, 7.738, -0.684], [-7.738, 11.608, -0.684], [-3.869, 5.804, 0.684], [-3.869, 9.673, 0.684], [0.0, 1.935, 0.684], [0.0, 5.804, 0.684], [-7.738, 9.673, 0.684], [-7.738, 13.542, 0.684], [1.935, 5.804, 2.052], [-1.935, 5.804, 2.052], [-5.804, 13.542, 2.052], [1.935, 1.935, 2.052], [-5.804, 5.804, 2.052], [-5.804, 9.673, 2.052], [-1.935, 3.869, 3.42], [-1.935, 7.738, 3.42], [-9.673, 11.608, 3.42], [1.935, 3.869, 3.42], [-5.804, 7.738, 3.42], [-5.804, 11.608, 3.42], [0.0, 0.0, 4.788], [0.0, 3.869, 4.788], [-7.738, 7.738, 4.788], [-7.738, 11.608, 4.788], [-3.869, 3.869, 4.788], [-3.869, 7.738, 4.788], [0.027, 1.92, 6.166], [0.018, 5.797, 6.152], [-7.748, 9.674, 6.152], [-7.714, 13.549, 6.142], [-3.916, 5.81, 6.16], [-3.919, 9.694, 6.183], [-1.948, 5.82, 7.481], [-5.8, 13.5, 7.505], [-5.856, 5.863, 7.557], [-9.622, 13.515, 7.495], [1.958, 5.801, 7.519], [-5.865, 9.618, 7.562], [-2.069, 7.76, 8.826], [-1.909, 3.874, 8.814], [-9.546, 11.577, 8.853], [-5.805, 11.582, 9.002], [1.833, 3.846, 8.996], [-5.911, 7.741, 9.025], [-3.952, 3.99, 10.027], [-0.192, 4.147, 10.525], [1.578, 1.684, 10.503], [-7.784, 11.452, 10.562], [-3.868, 11.344, 10.667], [-5.921, 13.306, 10.831], [-5.687, 9.387, 10.823], [-3.102, 7.202, 10.928], [3.045, 3.939, 10.971], [-2.408, 2.768, 11.773], [-0.743, 6.274, 12.0], [-8.02, 13.551, 11.963], [-0.311, 2.071, 12.035], [-7.757, 9.498, 12.116], [-3.238, 4.948, 12.263], [-5.466, 7.152, 12.327], [-3.746, 9.355, 12.293], [-9.898, 11.588, 12.459], [-1.66, 8.415, 12.722], [-5.832, 11.447, 12.799], [1.372, 4.247, 12.772], [-1.032, 4.258, 13.43], [-5.839, 9.164, 13.638], [1.363, 1.943, 13.753], [-7.991, 11.378, 13.773], [-3.563, 6.813, 13.718], [-8.397, 8.825, 14.423], [-1.331, 1.608, 14.474], [-10.61, 10.989, 14.599], [-6.154, 6.577, 14.514], [-3.632, 4.293, 14.59], [2.588, 3.146, 15.37], [0.047, 5.745, 15.092], [-2.207, 8.079, 15.165], [-4.58, 10.36, 15.337], [-6.772, 12.572, 15.444], [0.554, 1.333, 15.966], [-1.671, 3.606, 15.693], [-4.22, 6.215, 15.957], [-6.522, 8.45, 15.896], [-8.69, 10.621, 16.049], [0.615, 3.797, 16.607], [-1.758, 6.106, 16.614], [-4.07, 8.529, 16.792], [-6.386, 10.723, 16.952], [-8.63, 13.017, 16.935], [3.152, 4.006, 17.678], [0.827, 6.367, 17.314], [-1.456, 8.744, 17.66], [-3.808, 11.053, 17.592], [-6.04, 13.31, 17.782], [-0.734, 2.626, 18.386], [-2.86, 4.76, 18.278], [-5.364, 7.311, 18.463], [-7.523, 9.46, 18.633], [-9.954, 11.925, 18.628], [1.153, 4.596, 18.862], [-0.95, 6.71, 18.842], [-3.396, 9.198, 18.995], [-5.574, 11.366, 19.198], [-7.919, 13.783, 19.107]]}}, {"contact_face": "(001)", "contact_strains_percent": [2.3, -2.6], "area_angstrom2": 89.8, "formula": "Al55Ir40P48Si36", "electron_barrier_eV": 0.75, "hole_barrier_eV": 1.51, "interface_energy_J_per_m2": 1.53, "k_mesh": [4, 4, 1], "largest_force_eV_per_angstrom": 0.041, "relaxation_settled": true, "thickest_mixed_layer_angstrom": 0.1, "contact_atoms": 76, "contact_atoms_over_3.6_angstrom_from_the_semiconductors": 39, "structure_from_the_learned_potential": {"lattice_angstrom": [[3.869, 7.738, 0.0], [-7.738, 7.738, 0.0], [1.605, 3.639, 35.223]], "species": ["Si", "Si", "Si", "Si", "Si", "Si", "Si", "Si", "Si", "Si", "Ir", "Ir", "Ir", "Ir", "Ir", "Ir", "Ir", "Ir", "Ir", "Ir", "Si", "Si", "Si", "Al", "Al", "Al", "Al", "Al", "Al", "P", "P", "P", "P", "P", "P", "Al", "Al", "Al", "Al", "Al", "Al", "P", "P", "P", "P", "P", "P", "Al", "Al", "Al", "Al", "Al", "Al", "P", "P", "P", "P", "P", "P", "Al", "Al", "Al", "Al", "Al", "Al", "P", "P", "P", "P", "P", "P", "Al", "Al", "Al", "Al", "Al", "Al", "P", "P", "P", "P", "P", "P", "Al", "Al", "Al", "Al", "Al", "Al", "P", "P", "P", "P", "P", "P", "Al", "Al", "Al", "Al", "Al", "Al", "P", "P", "P", "P", "P", "P", "Al", "Al", "Al", "Al", "Al", "Al", "P", "P", "P", "P", "P", "P", "Al", "Al", "Al", "Al", "Al", "Al", "Al", "Si", "Si", "Si", "Ir", "Ir", "Ir", "Ir", "Ir", "Ir", "Ir", "Ir", "Ir", "Ir", "Si", "Si", "Si", "Si", "Si", "Si", "Si", "Si", "Si", "Si", "Ir", "Ir", "Ir", "Ir", "Ir", "Ir", "Ir", "Ir", "Ir", "Ir", "Si", "Si", "Si", "Si", "Si", "Si", "Si", "Si", "Si", "Si", "Ir", "Ir", "Ir", "Ir", "Ir", "Ir", "Ir", "Ir", "Ir", "Ir"], "cartesian_positions_angstrom": [[-4.763, 11.747, -15.496], [2.251, 7.149, -15.466], [-3.95, 8.733, -15.382], [-2.419, 2.531, -15.437], [-3.237, 5.706, -15.336], [-5.609, 6.569, -14.746], [0.488, 5.174, -14.728], [-0.198, 8.108, -14.697], [-6.476, 9.724, -14.657], [-0.906, 11.203, -14.603], [-2.964, 12.063, -13.726], [-3.768, 15.108, -13.755], [-0.799, 3.308, -13.837], [-1.561, 6.306, -13.738], [-2.206, 9.145, -13.557], [-5.069, 8.431, -13.297], [1.95, 3.872, -13.296], [1.289, 6.808, -13.242], [-4.298, 5.636, -13.04], [0.589, 9.768, -13.129], [-1.033, 1.289, -12.64], [-2.461, 4.336, -12.61], [-4.406, 13.296, -12.306], [-3.987, 10.418, -12.125], [-1.223, 11.228, -11.992], [-3.44, 7.718, -11.618], [-0.589, 7.807, -11.824], [0.246, 3.94, -11.559], [-6.69, 7.805, -11.465], [-3.801, 5.653, -10.438], [-0.138, 9.724, -10.394], [0.087, 5.95, -10.34], [-0.104, 1.933, -10.324], [-3.782, 13.737, -10.183], [-3.832, 9.54, -10.012], [-5.67, 5.735, -8.928], [-1.875, 5.782, -9.003], [1.819, 9.701, -8.95], [1.954, 5.924, -8.888], [-1.903, 9.661, -8.773], [-5.848, 9.636, -8.838], [1.922, 3.91, -7.575], [-1.923, 3.882, -7.578], [-5.82, 7.681, -7.525], [-1.932, 7.67, -7.529], [-1.888, 11.614, -7.478], [1.898, 7.813, -7.51], [-0.017, 0.0, -6.149], [0.0, 3.874, -6.168], [-0.022, 7.731, -6.136], [0.045, 11.614, -6.139], [-3.871, 7.733, -6.154], [-3.874, 11.611, -6.161], [0.0, 1.935, -4.788], [0.0, 5.804, -4.788], [0.0, 9.673, -4.788], [-3.869, 5.804, -4.788], [-3.869, 9.673, -4.788], [-3.869, 13.542, -4.788], [-5.804, 5.804, -3.42], [-5.804, 9.673, -3.42], [1.935, 5.804, -3.42], [1.935, 9.673, -3.42], [-1.935, 5.804, -3.42], [-1.935, 9.673, -3.42], [-5.804, 7.738, -2.052], [-5.804, 11.608, -2.052], [1.935, 7.738, -2.052], [-1.935, 3.869, -2.052], [-1.935, 7.738, -2.052], [-1.935, 11.608, -2.052], [0.0, 11.608, -0.684], [-3.869, 7.738, -0.684], [-3.869, 11.608, -0.684], [0.0, 0.0, -0.684], [0.0, 3.869, -0.684], [0.0, 7.738, -0.684], [-3.869, 5.804, 0.684], [-3.869, 9.673, 0.684], [-3.869, 13.542, 0.684], [0.0, 1.935, 0.684], [0.0, 5.804, 0.684], [0.0, 9.673, 0.684], [1.935, 9.673, 2.052], [-1.935, 5.804, 2.052], [-1.935, 9.673, 2.052], [-1.935, 13.542, 2.052], [-5.804, 9.673, 2.052], [1.935, 5.804, 2.052], [-1.935, 3.869, 3.42], [-1.935, 7.738, 3.42], [-1.935, 11.608, 3.42], [-5.804, 7.738, 3.42], [-5.804, 11.608, 3.42], [1.935, 7.738, 3.42], [0.0, 0.0, 4.788], [0.0, 3.869, 4.788], [0.0, 7.738, 4.788], [-3.869, 3.869, 4.788], [-3.869, 7.738, 4.788], [-3.869, 11.608, 4.788], [-0.019, 1.929, 6.152], [-0.058, 5.806, 6.144], [0.03, 9.665, 6.255], [-3.8, 5.808, 6.162], [-3.856, 9.666, 6.111], [-3.893, 13.553, 6.173], [-5.791, 9.695, 7.439], [-5.758, 5.873, 7.448], [1.852, 5.727, 7.496], [-1.988, 9.61, 7.548], [-1.856, 1.95, 7.655], [-1.914, 5.84, 7.64], [-2.029, 11.644, 8.71], [-5.654, 7.826, 8.782], [1.867, 3.804, 8.841], [1.719, 7.602, 8.878], [-1.677, 3.933, 9.053], [-2.182, 7.768, 9.091], [0.003, 11.248, 9.754], [-0.178, 8.266, 10.14], [0.355, 3.259, 10.653], [-4.171, 8.503, 10.65], [-6.8, 7.88, 10.757], [-2.14, 12.526, 10.876], [-4.808, 11.662, 10.926], [2.074, 6.986, 11.018], [-3.517, 5.62, 11.132], [0.928, 9.939, 11.621], [-2.173, 7.426, 11.822], [-3.844, 13.72, 12.081], [-1.547, 4.324, 11.924], [-0.74, 1.347, 12.116], [-2.96, 10.338, 12.052], [-5.742, 9.744, 12.391], [1.252, 5.02, 12.553], [-5.027, 6.836, 12.49], [-0.409, 11.591, 12.541], [0.584, 7.906, 12.646], [-1.401, 9.221, 13.354], [-0.02, 3.148, 13.499], [-0.805, 6.104, 13.41], [-2.52, 12.283, 13.521], [-7.084, 7.77, 13.58], [-3.225, 7.206, 14.068], [-4.061, 10.148, 14.154], [-4.849, 13.278, 14.306], [-2.501, 4.149, 14.2], [2.176, 8.696, 14.386], [0.836, 6.631, 15.243], [0.067, 9.838, 15.102], [-4.623, 5.165, 15.126], [-5.338, 8.147, 15.154], [1.632, 3.451, 15.206], [-1.883, 5.981, 15.626], [-2.61, 8.911, 15.646], [-3.434, 11.908, 15.698], [3.544, 7.347, 15.774], [-1.127, 2.92, 15.68], [-0.508, 8.012, 16.615], [-1.299, 11.076, 16.607], [-5.966, 6.34, 16.661], [-6.728, 9.411, 16.64], [0.274, 4.826, 16.635], [1.813, 6.928, 17.476], [1.095, 10.114, 17.364], [-3.535, 5.43, 17.33], [-4.295, 8.427, 17.357], [-5.139, 11.481, 17.451], [-0.697, 1.286, 18.286], [-1.446, 4.379, 18.32], [-2.216, 7.505, 18.415], [-2.997, 10.51, 18.298], [-3.783, 13.525, 18.291], [0.439, 8.374, 18.81], [-0.311, 11.409, 18.831], [-4.914, 6.601, 18.874], [-5.684, 9.583, 18.883], [1.256, 5.082, 18.919]]}, "structure_relaxed_in_r2scan": {"lattice_angstrom": [[3.869, 7.738, 0.0], [-7.738, 7.738, 0.0], [1.754, 3.829, 35.124]], "species": ["Si", "Si", "Si", "Si", "Si", "Si", "Si", "Si", "Si", "Si", "Ir", "Ir", "Ir", "Ir", "Ir", "Ir", "Ir", "Ir", "Ir", "Ir", "Si", "Si", "Si", "Al", "Al", "Al", "Al", "Al", "Al", "P", "P", "P", "P", "P", "P", "Al", "Al", "Al", "Al", "Al", "Al", "P", "P", "P", "P", "P", "P", "Al", "Al", "Al", "Al", "Al", "Al", "P", "P", "P", "P", "P", "P", "Al", "Al", "Al", "Al", "Al", "Al", "P", "P", "P", "P", "P", "P", "Al", "Al", "Al", "Al", "Al", "Al", "P", "P", "P", "P", "P", "P", "Al", "Al", "Al", "Al", "Al", "Al", "P", "P", "P", "P", "P", "P", "Al", "Al", "Al", "Al", "Al", "Al", "P", "P", "P", "P", "P", "P", "Al", "Al", "Al", "Al", "Al", "Al", "P", "P", "P", "P", "P", "P", "Al", "Al", "Al", "Al", "Al", "Al", "Al", "Si", "Si", "Si", "Ir", "Ir", "Ir", "Ir", "Ir", "Ir", "Ir", "Ir", "Ir", "Ir", "Si", "Si", "Si", "Si", "Si", "Si", "Si", "Si", "Si", "Si", "Ir", "Ir", "Ir", "Ir", "Ir", "Ir", "Ir", "Ir", "Ir", "Ir", "Si", "Si", "Si", "Si", "Si", "Si", "Si", "Si", "Si", "Si", "Ir", "Ir", "Ir", "Ir", "Ir", "Ir", "Ir", "Ir", "Ir", "Ir"], "cartesian_positions_angstrom": [[-4.992, 11.551, -15.54], [2.141, 7.009, -15.472], [-4.126, 8.41, -15.338], [-2.498, 2.438, -15.41], [-3.34, 5.438, -15.377], [-5.713, 6.201, -14.719], [0.36, 5.061, -14.777], [-0.315, 8.083, -14.657], [-6.48, 9.51, -14.488], [-1.08, 11.056, -14.663], [-3.155, 11.92, -13.787], [-3.87, 14.839, -13.757], [-0.915, 3.168, -13.765], [-1.63, 6.127, -13.849], [-2.366, 8.908, -13.512], [-5.145, 7.951, -13.249], [1.742, 3.853, -13.317], [1.141, 6.728, -13.267], [-4.301, 5.087, -13.09], [0.357, 9.853, -13.092], [-1.291, 1.056, -12.946], [-2.199, 4.443, -12.302], [-4.524, 13.102, -12.263], [-4.341, 10.136, -12.347], [-1.719, 10.884, -11.966], [-3.64, 7.779, -11.37], [-0.745, 7.686, -11.872], [0.178, 3.816, -11.443], [-6.888, 7.788, -11.458], [-3.852, 5.62, -10.482], [-0.082, 9.61, -10.478], [0.032, 5.902, -10.302], [0.005, 1.875, -10.162], [-3.879, 13.653, -10.183], [-3.844, 9.766, -10.055], [-5.716, 5.722, -8.965], [-1.936, 5.753, -8.993], [1.845, 9.664, -8.964], [1.898, 5.907, -8.855], [-1.866, 9.67, -8.873], [-5.819, 9.689, -8.768], [1.931, 3.933, -7.499], [-1.935, 3.853, -7.574], [-5.796, 7.668, -7.54], [-1.952, 7.691, -7.569], [-1.879, 11.596, -7.51], [1.894, 7.803, -7.489], [-0.001, -0.0, -6.164], [-0.013, 3.873, -6.162], [-0.042, 7.731, -6.152], [0.035, 11.614, -6.149], [-3.869, 7.733, -6.165], [-3.851, 11.613, -6.161], [0.0, 1.935, -4.788], [0.0, 5.804, -4.788], [0.0, 9.673, -4.788], [-3.869, 5.804, -4.788], [-3.869, 9.673, -4.788], [-3.869, 13.542, -4.788], [-5.804, 5.804, -3.42], [-5.804, 9.673, -3.42], [1.935, 5.804, -3.42], [1.935, 9.673, -3.42], [-1.935, 5.804, -3.42], [-1.935, 9.673, -3.42], [-5.804, 7.738, -2.052], [-5.804, 11.608, -2.052], [1.935, 7.738, -2.052], [-1.935, 3.869, -2.052], [-1.935, 7.738, -2.052], [-1.935, 11.608, -2.052], [0.0, 11.608, -0.684], [-3.869, 7.738, -0.684], [-3.869, 11.608, -0.684], [0.0, 0.0, -0.684], [0.0, 3.869, -0.684], [0.0, 7.738, -0.684], [-3.869, 5.804, 0.684], [-3.869, 9.673, 0.684], [-3.869, 13.542, 0.684], [0.0, 1.935, 0.684], [0.0, 5.804, 0.684], [0.0, 9.673, 0.684], [1.935, 9.673, 2.052], [-1.935, 5.804, 2.052], [-1.935, 9.673, 2.052], [-1.935, 13.542, 2.052], [-5.804, 9.673, 2.052], [1.935, 5.804, 2.052], [-1.935, 3.869, 3.42], [-1.935, 7.738, 3.42], [-1.935, 11.608, 3.42], [-5.804, 7.738, 3.42], [-5.804, 11.608, 3.42], [1.935, 7.738, 3.42], [0.0, 0.0, 4.788], [0.0, 3.869, 4.788], [0.0, 7.738, 4.788], [-3.869, 3.869, 4.788], [-3.869, 7.738, 4.788], [-3.869, 11.608, 4.788], [-0.011, 1.935, 6.147], [-0.073, 5.804, 6.141], [0.045, 9.668, 6.243], [-3.816, 5.802, 6.165], [-3.848, 9.67, 6.102], [-3.903, 13.549, 6.167], [-5.781, 9.712, 7.442], [-5.777, 5.853, 7.456], [1.842, 5.705, 7.487], [-1.976, 9.615, 7.525], [-1.839, 1.937, 7.657], [-1.931, 5.831, 7.651], [-2.049, 11.616, 8.734], [-5.667, 7.824, 8.746], [1.923, 3.813, 8.867], [1.679, 7.594, 8.839], [-1.656, 3.912, 9.039], [-2.194, 7.796, 9.058], [0.014, 11.283, 9.748], [-0.195, 8.203, 10.151], [0.397, 3.264, 10.642], [-4.15, 8.474, 10.588], [-6.806, 7.965, 10.707], [-2.134, 12.584, 10.884], [-4.748, 11.707, 10.965], [2.077, 6.972, 10.974], [-3.533, 5.641, 11.065], [0.945, 9.92, 11.547], [-2.119, 7.368, 11.806], [-3.831, 13.837, 12.062], [-1.562, 4.311, 11.841], [-0.736, 1.356, 12.118], [-2.905, 10.284, 11.959], [-5.728, 9.753, 12.349], [1.259, 5.024, 12.524], [-5.0, 6.884, 12.426], [-0.411, 11.576, 12.494], [0.595, 7.886, 12.624], [-1.342, 9.213, 13.303], [-0.02, 3.163, 13.474], [-0.784, 6.079, 13.377], [-2.524, 12.305, 13.434], [-7.069, 7.815, 13.587], [-3.214, 7.207, 14.019], [-4.021, 10.148, 14.062], [-4.775, 13.301, 14.274], [-2.477, 4.162, 14.14], [2.186, 8.707, 14.409], [0.922, 6.548, 15.182], [0.104, 9.917, 15.045], [-4.586, 5.211, 15.039], [-5.283, 8.176, 15.085], [1.686, 3.447, 15.153], [-1.836, 6.009, 15.547], [-2.542, 8.935, 15.537], [-3.375, 11.877, 15.622], [3.601, 7.358, 15.808], [-1.1, 2.984, 15.656], [-0.421, 8.003, 16.485], [-1.272, 11.104, 16.552], [-5.966, 6.333, 16.594], [-6.731, 9.414, 16.564], [0.333, 4.813, 16.629], [1.882, 6.895, 17.446], [1.082, 10.16, 17.309], [-3.506, 5.465, 17.236], [-4.254, 8.419, 17.26], [-5.098, 11.463, 17.42], [-0.726, 1.401, 18.196], [-1.417, 4.49, 18.272], [-2.182, 7.441, 18.227], [-2.96, 10.414, 18.197], [-3.732, 13.44, 18.27], [0.466, 8.348, 18.71], [-0.298, 11.488, 18.768], [-4.93, 6.599, 18.778], [-5.673, 9.522, 18.785], [1.318, 5.081, 18.941]]}}, {"contact_face": "(110)", "contact_strains_percent": [-2.4, -4.8], "area_angstrom2": 74.9, "formula": "Al40Ir40P41Si38", "electron_barrier_eV": 0.99, "hole_barrier_eV": 1.27, "interface_energy_J_per_m2": 1.41, "k_mesh": [4, 4, 1], "largest_force_eV_per_angstrom": 0.065, "relaxation_settled": true, "thickest_mixed_layer_angstrom": 0.0, "contact_atoms": 78, "contact_atoms_over_3.6_angstrom_from_the_semiconductors": 47, "structure_from_the_learned_potential": {"lattice_angstrom": [[3.869, 7.738, 0.0], [-7.738, 3.869, 0.0], [2.247, 0.013, 36.672]], "species": ["Si", "Si", "Si", "Si", "Ir", "Ir", "Ir", "Ir", "Si", "Si", "Si", "Si", "Ir", "Ir", "Ir", "Ir", "Si", "Si", "P", "P", "Al", "P", "Al", "Al", "Al", "Al", "P", "P", "P", "P", "P", "Al", "Al", "Al", "Al", "Al", "P", "P", "P", "P", "P", "Al", "Al", "Al", "Al", "Al", "P", "P", "P", "P", "P", "Al", "Al", "Al", "Al", "Al", "P", "P", "P", "P", "P", "Al", "Al", "Al", "Al", "Al", "P", "P", "P", "P", "P", "Al", "Al", "Al", "Al", "Al", "P", "P", "P", "P", "P", "Al", "Al", "Al", "Al", "Al", "P", "P", "P", "P", "P", "Al", "Al", "Al", "Al", "Al", "P", "P", "P", "Ir", "Ir", "Ir", "Ir", "Si", "Si", "Si", "Si", "Ir", "Ir", "Ir", "Ir", "Si", "Si", "Si", "Si", "Ir", "Ir", "Ir", "Ir", "Si", "Si", "Si", "Si", "Ir", "Ir", "Ir", "Ir", "Si", "Si", "Si", "Si", "Ir", "Ir", "Ir", "Ir", "Si", "Si", "Si", "Si", "Ir", "Ir", "Ir", "Ir", "Si", "Si", "Si", "Si", "Ir", "Ir", "Ir", "Ir", "Si", "Si", "Si", "Si", "Ir", "Ir", "Ir", "Ir"], "cartesian_positions_angstrom": [[-2.57, 4.494, -13.653], [-4.335, 10.347, -13.531], [-4.463, 7.732, -13.098], [-2.535, 1.864, -13.122], [-0.651, 3.432, -12.859], [-2.523, 9.184, -12.557], [-4.546, 5.346, -12.51], [1.412, 7.292, -12.425], [-6.93, 5.272, -12.227], [-0.978, 7.42, -11.9], [0.426, 5.248, -11.826], [-5.159, 3.278, -11.594], [-1.944, 5.357, -11.292], [-6.014, 7.282, -11.059], [-3.631, 11.06, -10.917], [0.128, 9.298, -10.84], [-1.836, 2.985, -10.888], [-3.982, 8.661, -10.73], [-3.802, 6.343, -10.265], [0.035, 1.633, -9.94], [1.874, 7.061, -9.841], [1.08, 4.863, -9.252], [-1.791, 9.724, -9.202], [-1.351, 5.578, -8.944], [-5.637, 5.824, -8.743], [-2.469, 1.917, -8.686], [-1.865, 7.699, -7.719], [-5.726, 3.774, -7.561], [1.914, 7.734, -7.493], [-1.977, 3.866, -7.454], [1.905, 3.892, -7.429], [-0.042, 7.74, -6.183], [-3.889, 3.871, -6.111], [-3.744, 7.76, -6.21], [0.041, 0.002, -6.203], [-0.049, 3.847, -6.099], [0.0, 9.673, -4.788], [-3.869, 5.804, -4.788], [-3.869, 9.673, -4.788], [0.0, 1.935, -4.788], [0.0, 5.804, -4.788], [1.935, 5.804, -3.42], [-1.935, 1.935, -3.42], [-1.935, 5.804, -3.42], [-1.935, 9.673, -3.42], [-5.804, 5.804, -3.42], [1.935, 7.738, -2.052], [-1.935, 3.869, -2.052], [-1.935, 7.738, -2.052], [-5.804, 3.869, -2.052], [1.935, 3.869, -2.052], [-3.869, 7.738, -0.684], [0.0, 0.0, -0.684], [0.0, 3.869, -0.684], [0.0, 7.738, -0.684], [-3.869, 3.869, -0.684], [-3.869, 9.673, 0.684], [0.0, 1.935, 0.684], [0.0, 5.804, 0.684], [-3.869, 1.935, 0.684], [-3.869, 5.804, 0.684], [-1.935, 5.804, 2.052], [-1.935, 9.673, 2.052], [-5.804, 5.804, 2.052], [1.935, 5.804, 2.052], [-1.935, 1.935, 2.052], [-1.935, 7.738, 3.42], [-5.804, 3.869, 3.42], [1.935, 3.869, 3.42], [1.935, 7.738, 3.42], [-1.935, 3.869, 3.42], [0.0, 3.869, 4.788], [0.0, 7.738, 4.788], [-3.869, 3.869, 4.788], [-3.869, 7.738, 4.788], [0.0, 0.0, 4.788], [0.014, 5.786, 6.179], [-3.927, 1.931, 6.132], [-3.859, 5.807, 6.142], [-3.873, 9.688, 6.178], [0.042, 1.937, 6.17], [-1.966, 1.899, 7.418], [-1.942, 5.811, 7.524], [1.948, 5.781, 7.568], [-5.743, 5.81, 7.569], [-1.953, 9.713, 7.581], [-2.043, 3.796, 8.781], [1.828, 7.762, 8.847], [-2.015, 7.742, 8.879], [-5.729, 3.928, 9.004], [-5.635, 7.726, 9.023], [-0.042, 3.773, 9.961], [-0.08, 0.094, 10.101], [-0.126, 7.947, 10.289], [-3.715, 3.839, 10.536], [-3.712, 7.53, 10.649], [-0.501, 5.685, 11.27], [-0.186, 2.088, 11.684], [-2.777, 9.571, 11.783], [-2.64, 5.75, 12.123], [1.416, 3.774, 12.08], [-0.397, 9.656, 12.201], [3.628, 7.58, 12.479], [1.107, 7.889, 12.709], [-4.984, 5.874, 12.785], [2.405, 5.732, 13.173], [-3.249, 3.802, 13.196], [-3.708, 7.884, 13.417], [-1.604, 2.033, 13.515], [0.076, 5.869, 13.516], [-5.554, 3.868, 13.865], [0.253, 3.502, 14.143], [-1.848, 9.236, 14.166], [-1.938, 6.71, 14.53], [0.111, 0.944, 14.757], [-1.85, 4.3, 15.067], [-3.91, 10.106, 15.068], [0.071, 8.196, 15.019], [-5.705, 6.25, 15.234], [-4.193, 4.371, 15.715], [1.452, 6.291, 15.666], [-4.599, 8.152, 16.141], [-2.665, 2.315, 16.096], [-3.063, 6.251, 16.59], [2.652, 8.146, 16.647], [-1.218, 10.098, 16.569], [0.745, 4.298, 16.688], [-1.185, 7.71, 17.086], [0.669, 1.894, 17.182], [-3.234, 10.914, 17.599], [-1.298, 5.128, 17.633], [-3.275, 8.505, 18.086], [-1.384, 2.714, 18.098], [-5.209, 4.662, 18.115], [0.575, 6.573, 18.18], [-3.768, 2.758, 18.598], [2.08, 4.686, 18.634], [-4.048, 6.539, 19.108], [1.713, 8.476, 19.122], [-2.59, 4.642, 19.592], [3.226, 6.584, 19.566], [-0.662, 8.511, 19.614], [1.274, 2.705, 19.629], [-0.696, 6.102, 20.154], [-6.513, 4.166, 20.092], [-2.702, 9.345, 20.572], [-0.787, 3.508, 20.592], [-2.734, 6.937, 21.115], [-0.858, 1.099, 21.093], [-4.692, 3.037, 21.105], [1.115, 4.988, 21.161], [0.602, 8.843, 21.632], [-5.104, 6.985, 21.544], [-3.544, 4.932, 22.054], [2.259, 6.9, 22.191], [-2.13, 3.028, 22.599], [-3.984, 8.906, 22.561], [-0.099, 6.869, 22.774], [-5.976, 4.973, 22.502]]}, "structure_relaxed_in_r2scan": {"lattice_angstrom": [[3.869, 7.738, 0.0], [-7.738, 3.869, 0.0], [2.213, 0.157, 36.642]], "species": ["Si", "Si", "Si", "Si", "Ir", "Ir", "Ir", "Ir", "Si", "Si", "Si", "Si", "Ir", "Ir", "Ir", "Ir", "Si", "Si", "P", "P", "Al", "P", "Al", "Al", "Al", "Al", "P", "P", "P", "P", "P", "Al", "Al", "Al", "Al", "Al", "P", "P", "P", "P", "P", "Al", "Al", "Al", "Al", "Al", "P", "P", "P", "P", "P", "Al", "Al", "Al", "Al", "Al", "P", "P", "P", "P", "P", "Al", "Al", "Al", "Al", "Al", "P", "P", "P", "P", "P", "Al", "Al", "Al", "Al", "Al", "P", "P", "P", "P", "P", "Al", "Al", "Al", "Al", "Al", "P", "P", "P", "P", "P", "Al", "Al", "Al", "Al", "Al", "P", "P", "P", "Ir", "Ir", "Ir", "Ir", "Si", "Si", "Si", "Si", "Ir", "Ir", "Ir", "Ir", "Si", "Si", "Si", "Si", "Ir", "Ir", "Ir", "Ir", "Si", "Si", "Si", "Si", "Ir", "Ir", "Ir", "Ir", "Si", "Si", "Si", "Si", "Ir", "Ir", "Ir", "Ir", "Si", "Si", "Si", "Si", "Ir", "Ir", "Ir", "Ir", "Si", "Si", "Si", "Si", "Ir", "Ir", "Ir", "Ir", "Si", "Si", "Si", "Si", "Ir", "Ir", "Ir", "Ir"], "cartesian_positions_angstrom": [[-2.556, 4.412, -13.656], [-4.332, 10.276, -13.553], [-4.44, 7.684, -13.08], [-2.486, 1.824, -13.111], [-0.624, 3.377, -12.825], [-2.525, 9.131, -12.533], [-4.53, 5.307, -12.486], [1.422, 7.253, -12.449], [-6.906, 5.204, -12.194], [-0.944, 7.394, -11.934], [0.452, 5.226, -11.799], [-5.186, 3.245, -11.582], [-1.92, 5.318, -11.314], [-6.011, 7.261, -11.036], [-3.635, 10.992, -10.866], [0.148, 9.284, -10.838], [-1.774, 2.945, -10.836], [-3.988, 8.601, -10.719], [-3.79, 6.289, -10.24], [0.06, 1.603, -9.951], [1.86, 7.033, -9.845], [1.033, 4.872, -9.232], [-1.852, 9.786, -9.214], [-1.366, 5.576, -8.937], [-5.634, 5.817, -8.725], [-2.598, 1.924, -8.645], [-1.862, 7.721, -7.75], [-5.732, 3.789, -7.53], [1.912, 7.755, -7.511], [-1.993, 3.867, -7.453], [1.905, 3.888, -7.423], [-0.045, 7.741, -6.196], [-3.893, 3.876, -6.095], [-3.731, 7.766, -6.222], [0.03, 0.011, -6.196], [-0.056, 3.842, -6.105], [0.0, 9.673, -4.788], [-3.869, 5.804, -4.788], [-3.869, 9.673, -4.788], [0.0, 1.935, -4.788], [0.0, 5.804, -4.788], [1.935, 5.804, -3.42], [-1.935, 1.935, -3.42], [-1.935, 5.804, -3.42], [-1.935, 9.673, -3.42], [-5.804, 5.804, -3.42], [1.935, 7.738, -2.052], [-1.935, 3.869, -2.052], [-1.935, 7.738, -2.052], [-5.804, 3.869, -2.052], [1.935, 3.869, -2.052], [-3.869, 7.738, -0.684], [0.0, 0.0, -0.684], [0.0, 3.869, -0.684], [0.0, 7.738, -0.684], [-3.869, 3.869, -0.684], [-3.869, 9.673, 0.684], [0.0, 1.935, 0.684], [0.0, 5.804, 0.684], [-3.869, 1.935, 0.684], [-3.869, 5.804, 0.684], [-1.935, 5.804, 2.052], [-1.935, 9.673, 2.052], [-5.804, 5.804, 2.052], [1.935, 5.804, 2.052], [-1.935, 1.935, 2.052], [-1.935, 7.738, 3.42], [-5.804, 3.869, 3.42], [1.935, 3.869, 3.42], [1.935, 7.738, 3.42], [-1.935, 3.869, 3.42], [0.0, 3.869, 4.788], [0.0, 7.738, 4.788], [-3.869, 3.869, 4.788], [-3.869, 7.738, 4.788], [0.0, 0.0, 4.788], [0.016, 5.781, 6.175], [-3.934, 1.928, 6.133], [-3.873, 5.807, 6.144], [-3.877, 9.686, 6.174], [0.042, 1.933, 6.173], [-1.971, 1.88, 7.417], [-1.943, 5.796, 7.512], [1.946, 5.761, 7.567], [-5.752, 5.784, 7.583], [-1.964, 9.707, 7.582], [-2.072, 3.783, 8.771], [1.82, 7.735, 8.847], [-2.018, 7.727, 8.864], [-5.72, 3.904, 9.02], [-5.655, 7.703, 9.028], [-0.073, 3.72, 9.934], [-0.084, 0.134, 10.087], [-0.133, 7.923, 10.267], [-3.727, 3.83, 10.536], [-3.707, 7.501, 10.604], [-0.524, 5.654, 11.265], [-0.194, 2.054, 11.655], [-2.792, 9.496, 11.765], [-2.654, 5.759, 12.118], [1.397, 3.748, 12.06], [-0.405, 9.617, 12.199], [3.663, 7.532, 12.487], [1.134, 7.862, 12.669], [-4.988, 5.858, 12.797], [2.435, 5.687, 13.173], [-3.229, 3.779, 13.171], [-3.702, 7.844, 13.47], [-1.593, 2.003, 13.49], [0.125, 5.842, 13.504], [-5.526, 3.84, 13.859], [0.248, 3.474, 14.153], [-1.856, 9.22, 14.185], [-1.875, 6.712, 14.578], [0.136, 0.944, 14.762], [-1.845, 4.302, 15.027], [-3.891, 10.115, 15.07], [0.098, 8.212, 14.976], [-5.701, 6.239, 15.248], [-4.175, 4.38, 15.708], [1.466, 6.303, 15.651], [-4.628, 8.156, 16.147], [-2.659, 2.331, 16.107], [-3.054, 6.263, 16.572], [2.649, 8.169, 16.632], [-1.216, 10.108, 16.545], [0.723, 4.321, 16.663], [-1.179, 7.722, 17.072], [0.657, 1.915, 17.187], [-3.229, 10.956, 17.609], [-1.29, 5.174, 17.648], [-3.274, 8.551, 18.045], [-1.379, 2.751, 18.091], [-5.205, 4.694, 18.095], [0.592, 6.618, 18.166], [-3.764, 2.788, 18.581], [2.073, 4.713, 18.62], [-4.053, 6.589, 19.099], [1.705, 8.524, 19.142], [-2.609, 4.689, 19.582], [3.21, 6.619, 19.558], [-0.674, 8.554, 19.617], [1.27, 2.734, 19.652], [-0.708, 6.133, 20.116], [-6.517, 4.197, 20.072], [-2.701, 9.407, 20.57], [-0.809, 3.554, 20.595], [-2.722, 6.998, 21.107], [-0.852, 1.147, 21.101], [-4.681, 3.098, 21.107], [1.095, 5.038, 21.154], [0.613, 8.912, 21.617], [-5.088, 7.046, 21.527], [-3.555, 5.004, 22.051], [2.225, 6.947, 22.144], [-2.139, 3.094, 22.624], [-4.009, 8.966, 22.55], [-0.129, 6.934, 22.762], [-5.978, 5.054, 22.489]]}}], "notes_on_the_results": {"notes": ["the search could add or remove atoms at the chemical potentials given, as if from a reservoir, and the interface energy includes what that gained; had the two crystals been their only source, with pure elements left over, the same cells would give 2.10 J/m², or less if those elements reacted in turn", "the learned potential has this contact's own cell up to 5% from r²SCAN's, so its choice of cells, and the strain energy that the interface energy rests on, are less sure"]}, "run_times": ["structure search with the learned potential PET-MAD, 5 runs (157 to 228 atoms): 619 to 1,176 s each on 16 vCPUs (AMD EPYC, Intel Xeon).", "r²SCAN relaxation in our DFT code, 3 runs (159 to 179 atoms): 170 to 329 s each on 16 vCPUs (AMD EPYC, Intel Xeon).", "r²SCAN single point in our DFT code (179 atoms): 1,440 s on 16 vCPUs (Intel Xeon).", "r²SCAN single point in our DFT code, 2 runs (159 to 179 atoms): 233 to 308 s each on 16 vCPUs (AMD EPYC, Intel Xeon)."]}